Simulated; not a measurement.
{"formula": "ScAu4In", "space_group": "C2/m", "property": "Bader charges", "method": {"name": "r²SCAN, with Bader's analysis of the density", "program": "our DFT code", "known_error": "In our tests on over 100 crystals, our DFT code's and VASP's mean charges of an element differed by 0.01 e in the median, and by about 0.3 e at most, in perchlorates, where our DFT code's match a calculation with all the electrons."}, "notes": ["A Bader charge is not an oxidation state: in a salt it's usually smaller, and in an alloy it also counts how the atoms share the space.", "Our own script averages the atoms' charges, and gives any maximum of the density on a bond between two like atoms of a non-metal or metalloid to those atoms.", "Electrons between the atoms, as in an electride, count as an atom's unless the density has a maximum there.", "The values leave out spin–orbit coupling."], "values": {"mean_charges_e": {"Sc": 1.71, "Au": -0.63, "In": 0.83}, "mean_basin_volumes_Å3": {"Sc": 10.2, "Au": 21.4, "In": 16.4}}, "structure": {"cell": {"a": 9.283, "b": 3.714, "c": 6.963, "beta": 110.75}, "sites": [["Sc", "2a", 0, 0, 0], ["Au", "4i", 0.3351, 0, 0.6769], ["Au", "4i", 0.3354, 0, 0.1576], ["In", "2c", 0, 0, 0.5]], "relaxed_in": "r²SCAN", "starting_structure": "a calculated one from the Alexandria database"}, "ground_state": {"method": "r²SCAN", "program": "our DFT code", "energy_above_hull_meV_per_atom": 19, "magnetic_order": "none"}, "run_times": {"this_property": ["Our DFT code, r²SCAN single point with Bader charges (6 atoms, 945 k-points): 13 s on 16 vCPUs (AMD EPYC)."]}}